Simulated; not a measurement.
{"formula": "La2Zn3Sn", "space_group": "Fmmm", "property": "electric field gradients and quadrupole couplings", "method": {"name": "r²SCAN", "program": "dft", "known_error": "In our tests on 74 crystals, none a known magnet or with a U, 83 quadrupole couplings lay typically 10% from the measured ones, but small ones can be far off, and in four salts with nearly degenerate d orbitals Fe's Mössbauer splittings were mostly 1.6 to 3 times too large."}, "notes": ["The gradients are for atoms at rest. Vzz is the tensor's principal value of largest size. A coupling is the size of eQVzz/h, for the isotope's tabulated quadrupole moment Q (Stone, IAEA, INDC(NDS)-0833, 2021). A site's number counts its element's sites in the structure's order.", "Spin–orbit coupling is left out, which can move the gradients at and beside Sn. In our tests it moved some heavy elements' by next to nothing, and Bi's in Bi₂Se₃ by over half.", "The gradients are those of the magnetic state, whose order, uneven filling of the orbitals or slight distortion can give a site a gradient or an asymmetry that the structure's symmetry forbids. Where it makes a site's atoms differ, the largest is given. An NQR line leaves out the hyperfine field of that order, which would split it."], "caution": "Some of these results are doubtful; see the notes after them.", "structure": {"cell": {"a": 8.091, "b": 9.212, "c": 15.891}, "sites": [["La", "8f", 0.25, 0.25, 0.25], ["La", "8g", 0.2422, 0, 0], ["Zn", "8i", 0, 0, 0.1619], ["Zn", "16m", 0, 0.2442, 0.08], ["Sn", "8i", 0, 0, 0.3344]], "relaxed_in": "r²SCAN", "starting_structure": "a calculated one from the Alexandria database"}, "values": {"sites": {"La1": {"Vzz_1e21_V_per_m2": 2.95, "asymmetry": 0.39, "Vzz_axis": "along c", "isotope": "139La", "quadrupole_coupling_size_MHz": 14.7, "highest_NQR_line_MHz": 3.09}, "La2": {"Vzz_1e21_V_per_m2": -2.69, "asymmetry": 0.13, "Vzz_axis": "along a", "isotope": "139La", "quadrupole_coupling_size_MHz": 13.4, "highest_NQR_line_MHz": 2.87}, "Zn1": {"Vzz_1e21_V_per_m2": 8.9, "asymmetry": 0.38, "isotope": "67Zn", "quadrupole_coupling_size_MHz": 26.2, "highest_NQR_line_MHz": 7.66}, "Zn2": {"Vzz_1e21_V_per_m2": 6.76, "asymmetry": 0.51, "isotope": "67Zn", "quadrupole_coupling_size_MHz": 19.9, "highest_NQR_line_MHz": 5.71}, "Sn": {"Vzz_1e21_V_per_m2": -3.32, "asymmetry": 0.25}}}, "ground_state": {"method": "r²SCAN", "program": "dft", "energy_above_hull_meV_per_atom": 30, "magnetic_order": "ferromagnetic"}, "notes_on_the_results": {"notes": ["At Zn1, Zn2 and Sn, a coarser mesh of k-points may change the gradient by up to a quarter, or by 0.04 × 10²¹ V/m² where it is small.", "The remaining notes are on the crystal's structure and ground state.", "DFT often gives a metal weak moments that the real one lacks, so this one's may not be real."]}, "run_times": {"this_property": ["r²SCAN single point with electric field gradients, 2 runs (12 atoms, spin-polarised): 43 s (288 k-points) and 1.9 min (720 k-points) on 16 vCPUs (AMD EPYC)."]}}